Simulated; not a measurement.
{"formula": "Zr3NiAl3Ge2", "space_group": "P-62m", "property": "relaxed structure and formation energy", "method": {"name": "r²SCAN", "program": "dft", "known_error": "On alloys and other crystals with few anions or none in our tests, it missed measured formation enthalpies by 0.05 eV per atom and volumes by 1.5% on average. Its competing phases and elements may have used any of our builds. Put on one zero, their energies agreed within 0.13 meV per atom in nine of ten, but about one magnetic run in fifty ended in another state."}, "notes": ["A learned potential took the relaxation's first steps, and DFT finished it. No distortion of lower symmetry was looked for, except any that an order of spins or orbitals brings, so the crystal may be unstable against one.", "The hull is built from a list of measured and predicted phases of these elements, in the same method. Most of those were relaxed by a learned potential and then loosely by DFT, which in a few left the potential's cell as it was.", "In our tests the cohesive energies of 22 transition metals missed by 0.4 eV per atom on average, and a compound carries its elements' errors in proportion.", "The states at the Fermi level are averaged over about 0.1 eV.", "Our list of phases has no other structure of this formula, so none was compared."], "structure": {"cell": {"a": 6.755, "c": 3.843}, "sites": [["Zr", "3f", 0.392, 0, 0], ["Ni", "1a", 0, 0, 0], ["Al", "3g", 0.7656, 0, 0.5], ["Ge", "2d", "1/3", "2/3", 0.5]], "relaxed_in": "r²SCAN", "before_relaxation": {"source": "a calculated one from the Alexandria database", "space_group": "P-62m", "cell": {"a": 6.801, "c": 3.855}, "sites": [["Zr", "3f", 0.3926, 0, 0], ["Ni", "1a", 0, 0, 0], ["Al", "3g", 0.7649, 0, 0.5], ["Ge", "2d", "1/3", "2/3", 0.5]]}}, "values": {"formation_energy_eV_per_atom": -0.726, "energy_above_hull_meV_per_atom": 29, "cohesive_energy_eV_per_atom": 5.2, "band_gap_eV": 0.0, "states_at_fermi_level_per_eV_per_atom": 0.49, "unenhanced_sommerfeld_coefficient_mJ_per_K2_per_mol_of_atoms": 1.15, "density_g_per_cm3": 6.11, "volume_Å3_per_atom": 16.87, "magnetic_order": "none", "dimensions_of_bonding": 3, "is_polar": false, "nearest_neighbours_Å": {"Ni–Al": 2.49, "Al–Ge": 2.65, "Zr–Ni": 2.65}, "neighbours": {"Zr": "1 Ni at 2.65 Å, 4 Ge at 2.83 Å, 6 Al (4 at 3.00 and 2 at 3.17 Å) and 4 Zr at 3.61 Å", "Ni": "6 Al at 2.49 Å and 3 Zr at 2.65 Å", "Al": "2 Ni at 2.49 Å, 2 Ge at 2.65 Å, 2 Al at 2.74 Å and 6 Zr (4 at 3.00 and 2 at 3.17 Å)", "Ge": "3 Al at 2.65 Å and 6 Zr at 2.83 Å"}, "shortest_distances_of_other_pairs_Å": {"Ni–Ni": 3.84, "Ge–Ge": 3.84}, "lowest_mixture_of_other_formulas": [{"formula": "Zr5Ge4", "space_group": "P4_12_12", "share_of_atoms": 0.5, "formation_energy_eV_per_atom": -0.921, "structure_is_from": "the Materials Project"}, {"formula": "Ni2Al3", "space_group": "P-3m1", "share_of_atoms": 0.278, "formation_energy_eV_per_atom": -0.64, "structure_is_from": "the Materials Project"}, {"formula": "ZrAl3", "space_group": "I4/mmm", "share_of_atoms": 0.222, "formation_energy_eV_per_atom": -0.525, "structure_is_from": "the Materials Project"}], "energy_above_that_mixture_meV_per_atom": 29}, "notes_on_the_results": {"notes": ["The formation energy is relative to ω-Zr (lower in r²SCAN than its usual form), ferromagnetic fcc Ni, fcc Al and diamond Ge.", "No lower state came from starting with parallel or opposed spins."]}, "run_times": {"relaxation_and_ground_state": ["The learned potential PET-OMat, first guess at the structure, which DFT may not use (9 atoms): 8 s on 4 vCPUs (AMD EPYC).", "r²SCAN single point, 10 runs: from 8 s (9 atoms, 243 k-points, light settings) to 34 s (18 atoms, 135 k-points, spin-polarised, light settings) on 4 vCPUs (AMD EPYC), summing to 2.7 min.", "r²SCAN single point, 2 runs (18 atoms, spin-polarised, light settings): 19 s (162 k-points) and 21 s (180 k-points) on 16 vCPUs (AMD EPYC).", "r²SCAN relaxation (9 atoms, 360 k-points, 5 steps): 22 s on 4 vCPUs (AMD EPYC).", "r²SCAN single point with band energies (9 atoms, 360 k-points, bands at 144 k-points): 9 s on 16 vCPUs (AMD EPYC).", "Together these used 26 vCPU-minutes."]}}